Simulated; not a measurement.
{"formula": "Sr3PuN4", "space_group": "Fmm2", "property": "orbital make-up of the electronic states", "method": {"name": "r²SCAN, with Löwdin's projections of the states", "program": "our DFT code", "known_error": "In our tests on 61 crystals, our DFT code and VASP agreed within 0.05 eV on a centre and 1 point on a share nine times in ten, but another choice of orbitals often changes a share by 10 to 60% of itself, and typically moves a centre by 0.1 eV, or by 0.3 for an early metal's d and 0.7 for a metal's p."}, "notes": ["Our DFT code projects the states on free atoms' orbitals, made orthogonal by Löwdin's method, and our own script averages over energy, so counts and shares are approximate.", "A shell's centre is the mean energy of the middle 80% of its filled states, over all its element's atoms, and its marks are the means around their 10% and 90% points. Its count includes its share of the bonds, so a formally empty shell has one too.", "What a shell has below the lowest energy that is counted, as in the 2s bands of N, O and F, is left out, so its count can be short.", "Energies are from the valence-band top, and states are counted down to −12 eV. A shell may have gaps between its marks, so its centre is a mean and needn't be a level. Weight in a distant band can pull a mark far out, and the centre too.", "In reality the 5f states of Pu are much changed by spin–orbit coupling and by correlation, which are left out, so their figures are only a rough guide.", "The shares of the highest filled and the lowest empty state are means over any states that are degenerate with them. Those within 0.3 eV can differ, since a flatter band nearby can outweigh that state.", "The rest of the states lies in shells that aren't named, such as most elements' outer s, or in no orbital, as between the atoms. Most metals' empty p shells aren't projected on, so their neighbours' counts and shares take in part of that weight.", "The empty d shell of Sr is projected on for the shares, and not for the counts.", "The d shells of Sr and Pu are wide enough to take in part of the neighbours' states, so their weight in the filled states can be too high.", "The remaining notes are on the crystal's structure and ground state.", "A partly filled 5f shell has several states in r²SCAN, and a calculation can end in one that is up to 0.1 eV per atom above the lowest, with another gap and another ranking of the magnetic orders.", "r²SCAN puts the filled 5f levels of plutonium too high and the empty ones too low, so the real gap may be much wider than r²SCAN's.", "With spin–orbit coupling a gap in r²SCAN is usually too narrow, so it needn't be nearer the real one than the gap without.", "r²SCAN can choose the wrong magnetic order, or give one to a crystal that really has none."], "caution": "The crystal's structure or ground state is in some doubt; see the notes after the results.", "values": {"filled_shells": {"Pu 6d": {"electrons_per_atom": 2.1, "centre_eV": -2.98, "lower_mark_eV": -4.0, "upper_mark_eV": -1.5}, "Pu 5f": {"electrons_per_atom": 5.0, "centre_eV": -1.87, "lower_mark_eV": -2.9, "upper_mark_eV": -0.9}, "N 2p": {"electrons_per_atom": 4.2, "centre_eV": -2.3, "lower_mark_eV": -3.6, "upper_mark_eV": -1.0}}, "shares_within_0.3_eV_of_the_valence_band_top_percent": {"Pu 5f": 44, "N 2p": 35, "Sr 4d": 8, "Pu 6d": 8, "the rest": 4}, "shares_within_0.3_eV_of_the_conduction_band_bottom_percent": {"Pu 5f": 71, "N 2p": 19, "Sr 4d": 8, "Pu 6d": 1, "the rest": 2}, "shares_of_the_highest_filled_state_percent": {"Pu 5f": 43, "N 2p": 39, "Pu 6d": 9, "Sr 4d": 5, "the rest": 4}, "shares_of_the_lowest_empty_state_percent": {"Pu 5f": 84, "N 2p": 9, "Sr 4d": 6, "the rest": 1}, "other_spins_edge_below_the_valence_band_top_eV": 0.59, "other_spins_edge_above_the_conduction_band_bottom_eV": 1.04, "top_and_bottom_have_opposite_spins": false}, "structure": {"cell": {"a": 7.369, "b": 10.206, "c": 7.447}, "sites": [["Sr", "4a", 0, 0, 0], ["Sr", "8b", 0.25, 0.25, 0.2448], ["Pu", "4a", 0, 0, 0.481], ["N", "8c", 0, 0.1927, 0.4957], ["N", "8d", 0.2216, 0, 0.2856]], "relaxed_in": "r²SCAN", "starting_structure": "a calculated one, made by putting other elements into a structure from the Materials Project or the Crystallography Open Database and relaxing it with the learned potential PET-OMat"}, "ground_state": {"method": "r²SCAN", "program": "our DFT code", "energy_above_hull_meV_per_atom": 3, "magnetic_order": "ferromagnetic"}, "notes_on_the_results": {"notes": ["The remaining notes are on the crystal's structure and ground state.", "The ground state's moments on plutonium are the spins alone, without the orbital moments that spin–orbit coupling brings. The real moments on plutonium, and their order, may be quite different, or they may vanish."]}, "run_times": {"this_property": ["Our DFT code, r²SCAN single point with density of states, 2 runs (8 atoms, 7×7×7 k-mesh, 12×12×12 k-mesh for the density of states, spin-polarised): 36 to 46 s each on 16 vCPUs (AMD EPYC).", "Of these, the runs added for the analysis of the shells (methods run: r²SCAN) used 9.6 vCPU-minutes.", "Of these, the runs added for the analysis of the band edges (methods run: r²SCAN) used 12 vCPU-minutes.", "A calculation may also rest on runs that weren't added for it."]}}